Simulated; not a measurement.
{"formula": "Zr3Zn2Ga", "space_group": "Cmmm", "property": "relaxed structure and formation energy", "method": {"name": "r²SCAN", "program": "dft", "known_error": "On alloys and other crystals with few anions or none in our tests, it missed measured formation enthalpies by 0.05 eV per atom and volumes by 1.5% on average. Its competing phases and elements may have used any of our builds. Put on one zero, their energies agreed within 0.13 meV per atom in nine of ten, but about one magnetic run in fifty ended in another state."}, "notes": ["A learned potential took the relaxation's first steps, and DFT finished it. No distortion of lower symmetry was looked for, except any that an order of spins or orbitals brings, so the crystal may be unstable against one.", "The hull is built from a list of measured and predicted phases of these elements, in the same method. Most of those were relaxed by a learned potential and then loosely by DFT, which in a few left the potential's cell as it was.", "In our tests the cohesive energies of 22 transition metals missed by 0.4 eV per atom on average, and a compound carries its elements' errors in proportion.", "The states at the Fermi level are averaged over about 0.1 eV.", "A label such as Zr1 counts that element's sites, in the structure's order.", "The formation energy is relative to ω-Zr (lower in r²SCAN than its usual form), hcp Zn and α-Ga.", "Our list of phases has no other structure of this formula, so none was compared."], "values": {"formation_energy_eV_per_atom": -0.401, "energy_above_hull_meV_per_atom": 58, "cohesive_energy_eV_per_atom": 4.21, "band_gap_eV": 0.0, "states_at_fermi_level_per_eV_per_atom": 0.61, "unenhanced_sommerfeld_coefficient_mJ_per_K2_per_mol_of_atoms": 1.45, "density_g_per_cm3": 7.12, "volume_Å3_per_atom": 18.44, "magnetic_order": "none", "dimensions_of_bonding": 3, "is_polar": false, "nearest_neighbours_Å": {"Zr–Zn": 2.88, "Zr–Ga": 2.91}, "neighbours": {"Zr1": "4 Ga at 2.91 Å, 4 Zn at 2.95 Å and 4 Zr at 3.10 Å [cuboctahedron]", "Zr2": "6 Zn (2 at 2.88 and 4 at 2.91 Å), 2 Ga at 2.91 Å and 4 Zr (2 at 3.10 and 2 at 3.12 Å) [cuboctahedron]", "Zn": "8 Zr (2 at 2.88, 4 at 2.91 and 2 at 2.95 Å), 2 Zn at 3.04 Å and 2 Ga at 3.15 Å [cuboctahedron]", "Ga": "8 Zr at 2.91 Å and 4 Zn at 3.15 Å [cuboctahedron]"}, "shortest_distances_of_other_pairs_Å": {"Ga–Ga": 3.81}, "lowest_mixture_of_other_formulas": [{"formula": "Zr3Ga2", "space_group": "P4/mbm", "share_of_atoms": 0.417, "formation_energy_eV_per_atom": -0.619, "structure_is_from": "the Materials Project"}, {"formula": "ZrZn", "space_group": "Pm-3m", "share_of_atoms": 0.333, "formation_energy_eV_per_atom": -0.322, "structure_is_from": "the Materials Project"}, {"formula": "ZrZn2", "space_group": "Fd-3m", "share_of_atoms": 0.25, "formation_energy_eV_per_atom": -0.374, "structure_is_from": "the Materials Project"}], "energy_above_that_mixture_meV_per_atom": 58}, "structure": {"cell": {"a": 4.391, "b": 13.213, "c": 3.814}, "sites": [["Zr", "2a", 0, 0, 0], ["Zr", "4i", 0, 0.3341, 0], ["Zn", "4j", 0, 0.1705, 0.5], ["Ga", "2c", 0.5, 0, 0.5]], "relaxed_in": "r²SCAN", "before_relaxation": {"source": "a calculated one from the Alexandria database", "space_group": "Cmmm", "cell": {"a": 4.405, "b": 13.159, "c": 3.882}, "sites": [["Zr", "2a", 0, 0, 0], ["Zr", "4i", 0, 0.3345, 0], ["Zn", "4j", 0, 0.1702, 0.5], ["Ga", "2c", 0.5, 0, 0.5]]}}, "notes_on_the_results": {"notes": ["No lower state came from starting with parallel or opposed spins."]}, "run_times": {"relaxation_and_ground_state": ["The learned potential PET-MAD, first guess at the structure, which DFT may not use (6 atoms): 13 s on 4 vCPUs (AMD EPYC).", "r²SCAN single point, 12 runs: from 7 s (6 atoms, 288 k-points, light settings) to 19 s (12 atoms, 144 k-points, spin-polarised, light settings) on 4 vCPUs (AMD EPYC), summing to 2.8 min.", "r²SCAN relaxation (6 atoms, 336 k-points, 4 steps): 15 s on 4 vCPUs (AMD EPYC).", "r²SCAN single point with band energies (6 atoms, 378 k-points, bands at 334 k-points): 9 s on 16 vCPUs (AMD EPYC).", "Together these used 16 vCPU-minutes."]}}